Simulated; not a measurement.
{"formula": "Na2ZnSi2O6", "space_group": "C2/c", "property": "band gap under pressure", "method": {"name": "r²SCAN, from cells of slightly less and more volume with the shape and atoms relaxed, at 0 K", "program": "dft", "known_error": "In our tests of r²SCAN on nine mostly stiff crystals without moments, the gap's dE/d ln V was on average 1.0 eV from the measured one and its dE/dP 7 meV per GPa, though a soft crystal's error per GPa can be many times that."}, "notes": ["The remaining notes are on the crystal's structure and ground state.", "A real form can lie above another if it is made at high pressure or temperature. DFT can also misrank two forms, as r²SCAN puts rutile above anatase, and hcp Co above bcc.", "The gap in r²SCAN is typically 20 to 30% too narrow, by our tests."], "structure": {"cell": {"a": 6.135, "b": 9.523, "c": 9.905, "beta": 92.62}, "sites": [["Na", "8f", 0.0643, 0.3237, 0.1052], ["Zn", "4e", 0, 0.7297, 0.25], ["Si", "8f", 0.1523, 0.0145, 0.1384], ["O", "4a", 0, 0, 0], ["O", "4e", 0, 0.0922, 0.25], ["O", "8f", 0.151, 0.3791, 0.8911], ["O", "8f", 0.2282, 0.1378, 0.6925]], "relaxed_in": "r²SCAN", "starting_structure": "a calculated one from the Materials Project"}, "values": {"gap_slope_with_pressure_meV_per_GPa": 55.9, "gap_slope_with_log_volume_eV": -4.12, "least_direct_gap_slope_with_log_volume_eV": -4.12, "hydrostatic_bulk_modulus_GPa": 73.7}, "ground_state": {"method": "r²SCAN", "program": "dft", "energy_above_hull_meV_per_atom": 13, "band_gap_eV": 4.29, "magnetic_order": "none"}, "notes_on_the_results": {"notes": ["With 2% less and more volume (steps of 0.02 in ln V), and the shape and atoms relaxed, the pressure changes by +1.54 and −1.41 GPa, which is a bulk modulus of 73.7 GPa. Each 1% of volume changes a by 0.41%, b by 0.37% and c by 0.23%, and the angles too.", "The r²SCAN gap changes by +83 meV when squeezed and by −82 meV when stretched, so dE/d ln V is −4.12 eV and dE/dP is 55.9 meV per GPa.", "The gap stays direct, so the least direct gap has nearly the same slope.", "The remaining notes are on the crystal's structure and ground state.", "The crystal lies 13 meV per atom above another structure of this formula, a measured one (COD 1527135) in space group Fdd2."]}, "run_times": {"this_property": ["r²SCAN relaxation in a fixed cell, 7 runs (22 atoms, 128 k-points): from 9 s (2 steps) to 66 s (5 steps) on 16 vCPUs, summing to 3.3 min.", "r²SCAN single point with band energies, 3 runs (22 atoms, 32 k-points, bands at 39 k-points): 5 to 13 s each on 16 vCPUs, summing to 24 s.", "Together these used 60 vCPU-minutes."]}}